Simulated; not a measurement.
{"formula": "InAs", "space_group": "P6_3mc", "property": "band gap under pressure", "method": {"name": "r²SCAN+rVV10, from cells of slightly less and more volume with the shape and atoms relaxed, at 0 K", "program": "dft", "known_error": "In our tests of r²SCAN on nine mostly stiff crystals without moments, the gap's dE/d ln V was on average 1.0 eV from the measured one and its dE/dP 7 meV per GPa, though a soft crystal's error per GPa can be many times that."}, "caution": "The crystal's structure or ground state is in some doubt; see the notes after the results.", "values": {"gap_slope_with_pressure_meV_per_GPa": 89.0, "gap_slope_with_log_volume_eV": -5.32, "least_direct_gap_slope_with_log_volume_eV": -5.32, "hydrostatic_bulk_modulus_GPa": 59.8}, "measured": ["Measured on InAs (F-43m): bulk modulus 59.1 GPa (300 K, average of literature values).", "Measured on InAs (4-coordinated, F-43m): bulk modulus 59.2 GPa.", "Measured on InAs (zincblende, F-43m): bulk modulus 60 GPa.", "Measured on InAs (zincblende, F-43m): pressure slope of the gap 98 meV/GPa (direct gap).", "Measured on InAs (F-43m): pressure slope of the gap 102 meV/GPa (direct gap).", "Measured on InAs (F-43m): pressure slope of the gap 100 meV/GPa (direct gap)."], "structure": {"cell": {"a": 4.291, "c": 7.054}, "sites": [["In", "2b", "1/3", "2/3", 0], ["As", "2b", "1/3", "2/3", 0.3742]], "relaxed_in": "r²SCAN+rVV10", "starting_structure": "a calculated one from the Open Quantum Materials Database"}, "ground_state": {"method": "r²SCAN+rVV10", "program": "dft", "energy_above_hull_meV_per_atom": 7, "band_gap_eV": 0.18, "magnetic_order": "none"}, "notes_on_the_results": {"notes": ["With 1% less and more volume (steps of 0.01 in ln V), and the shape and atoms relaxed, the pressure changes by +0.61 and −0.58 GPa, which is a bulk modulus of 59.8 GPa. Each 1% of volume changes a by 0.34% and c by 0.32%.", "The r²SCAN+rVV10 gap changes by +54 meV when squeezed and by −53 meV when stretched, so dE/d ln V is −5.32 eV and dE/dP is 89.0 meV per GPa.", "The gap stays direct, so the least direct gap has nearly the same slope.", "The remaining notes are on the crystal's structure and ground state.", "The crystal lies 7 meV per atom above another structure of this formula, a measured one (COD 1537448) in space group F-43m.", "In r²SCAN+rVV10, a gap as narrow as this crystal's is often half the real one, or less."]}, "run_times": {"this_property": ["r²SCAN+rVV10 relaxation in a fixed cell, 5 runs (4 atoms, 486 k-points): from 10 s (1 step) to 23 s (3 steps) on 4 vCPUs (AMD EPYC), summing to 85 s.", "r²SCAN+rVV10 single point with band energies, 3 runs (4 atoms): from 9 s to 10 s (both of those: 245 k-points, bands at 112 k-points) on 4 vCPUs (AMD EPYC), summing to 29 s.", "Together these used 7.6 vCPU-minutes."]}}